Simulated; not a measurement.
{"formula": "Na2CeSb2S6", "space_group": "C2/m", "property": "self-trapping of a carrier as a small polaron", "of": {"carrier": "hole"}, "method": {"name": "r²SCAN+rVV10 supercell at one k-point, searched from several distortions in PBEsol, with the carrier's self-interaction avoided by taking its energy from an orbital of the distorted, neutral cell and its forces from a run with a twentieth of it, and corrected for the cell's size", "program": "VASP 6.6.1, with our DFT code for the permittivities, and pydefect 0.10.1 for the correction", "known_error": "In 34 cases in oxides and halides, of which only three were free holes, it agreed with measurement on whether a carrier traps itself."}, "notes": ["The values leave out spin–orbit coupling.", "The remaining notes are on the crystal's structure and ground state.", "r²SCAN leaves the 4f electron of trivalent Ce at the Fermi level, which can make an insulator a metal. A partly filled 4f shell has several states in r²SCAN, and a calculation can end in one that is up to 0.1 eV per atom above the lowest.", "Without spin–orbit coupling, a narrow gap in r²SCAN+rVV10 of a compound of Sb, Te, Hg or Tl can be too wide as well as too narrow."], "caution": "The crystal's structure or ground state is in some doubt; see the notes after the results.", "values": {"trapping_energy_eV": null}, "structure": {"cell": {"a": 6.912, "b": 11.99, "c": 6.978, "beta": 109.97}, "sites": [["Na", "4g", 0, 0.1684, 0], ["Ce", "2c", 0, 0, 0.5], ["Sb", "4h", 0, 0.3308, 0.5], ["S", "4i", 0.2452, 0, 0.2719], ["S", "8j", 0.2408, 0.17, 0.7259]], "relaxed_in": "r²SCAN+rVV10", "starting_structure": "a calculated one from the Alexandria database"}, "ground_state": {"method": "r²SCAN+rVV10", "program": "our DFT code", "energy_above_hull_meV_per_atom": 65, "magnetic_order": "none"}, "notes_on_the_results": {"notes": ["The supercell has 55 atoms, and its images lie 11.4 Å apart. In that cell, at one mean-value k-point, away from Γ, VASP relaxed seven starting distortions with PBEsol, and then with r²SCAN+rVV10 the two lowest that stayed localised. In r²SCAN+rVV10, at that k-point, the undistorted cell's highest filled orbital is 54% on S, 23% on Ce and 23% on Sb, counting only what lies within spheres about the atoms. The hole's level is the energy of the highest filled orbital of the distorted, neutral cell.", "Self-trapping energy: not settled, since not every starting structure's relaxation finished, and one that didn't might have led to the lowest state. Another starting structure left the hole on and around one Sb (one with 6 S neighbours), where it gains 0.10 eV over a free one at the valence-band top, so by this method the trapping energy is at least that.", "In that state its level lies 0.44 eV above the valence-band top. These numbers, and the structure below, are only for information and may be wrong.", "18% of its orbital is on one Sb, with 28% in all on three Ce and 28% in all on four S nearby. The Sb's 6 bonds to S, of 2.68 to 2.80 Å, shorten by between 0.06 and 0.12 Å.", "These energies already include pydefect's correction for the cell's small size, mostly for the ions' polarisation beyond it. It lowers the hole's energy by 0.15 eV and deepens its level by 0.28 eV, but those parts depend on the supercell. The correction uses a high-frequency permittivity of 4.5 to 10.7 by axis, and a static permittivity of 8 to 81 by axis.", "The remaining notes are on the crystal's structure and ground state.", "Its Ce comes out tetravalent, with no moment, which is doubtful in a compound without N, O, F or Cl: in our tests Ce was trivalent in all 30 such compounds that had a gap and a measured structure, though most of their formulas ask for that. So the real crystal, if it exists, may have moments on Ce, and then a narrower gap or none, whatever the method's usual error."]}, "run_times": {"this_property": ["Our DFT code, r²SCAN single point, 2 runs (11 atoms): 11 s (36 k-points) and 69 s (160 k-points) on 4 vCPUs (Intel Xeon).", "Our DFT code, r²SCAN single point with band energies (11 atoms, 100 k-points, bands at 150 k-points): 18 s on 16 vCPUs (Intel Xeon).", "Our DFT code, r²SCAN single point with band energies (11 atoms, 100 k-points, bands at 20 k-points): 19 s on 4 vCPUs (Intel Xeon).", "Our DFT code, r²SCAN DFPT Γ-point phonons, permittivity and Born charges with their ground state (11 atoms, 160 k-points, 640-point k-mesh for the field's response in a reduced basis, 1,920-point k-mesh for the sum of the electric susceptibility): 36 min on 16 vCPUs (Intel Xeon).", "pydefect, finite-size charge corrections, 7 runs: 4 to 8 s each on 4 vCPUs, summing to 44 s."]}}